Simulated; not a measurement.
{"formula": "Cs3Nd2SmS6", "space_group": "C2/m", "property": "effective masses", "method": {"name": "r²SCAN+rVV10 without spin–orbit coupling or phonons, as the bare bands' conductivity masses, averaged over each edge's carriers at 300 K", "program": "Our DFT code and BoltzTraP2 26.3.1", "known_error": "We have no test with 4f electrons in the core, and in our tests against HSE06 with spin–orbit coupling, r²SCAN's mean masses were 8% off for the electrons of 12 semiconductors and 13% off for the holes of nine, which were mostly too light."}, "notes": ["A carrier's mass is the harmonic mean over directions.", "The distance to the next band is the least at one k-point, among the states within 0.1 eV of the edge.", "Real 4f levels, which are left out, can lie within the gap, and then take the place of a band edge.", "Spin–orbit coupling splits a degenerate valence top, and can make the holes' density-of-states mass lighter.", "Coordinates of k are in the reciprocal axes of the conventional cell.", "The remaining notes are on the crystal's structure and ground state.", "Nd and Sm are calculated as trivalent, with their 4f electrons held in the core, so those moments and levels are left out. Their PAW files are pslibrary's, regenerated with an added f projector that was set by agreement with VASP.", "Sm's empty 4f level may really lie below the conduction band, and narrow the gap.", "The gap in r²SCAN+rVV10 is usually too narrow, unless a real 4f level lies inside it."], "structure": {"cell": {"a": 7.251, "b": 12.559, "c": 8.409, "beta": 106.71}, "sites": [["Cs", "2a", 0, 0, 0], ["Cs", "4g", 0, 0.3327, 0], ["Nd", "4h", 0, 0.1667, 0.5], ["Sm", "2d", 0, 0.5, 0.5], ["S", "4i", 0.2329, 0, 0.688], ["S", "8j", 0.2276, 0.3351, 0.6879]], "relaxed_in": "r²SCAN+rVV10", "starting_structure": "a calculated one from the Alexandria database"}, "values": {"electron_mass_mₑ": 0.5, "electron_masses_by_direction_mₑ": {"along a": 0.46, "along b": 0.46, "normal to the ab plane": 0.6}, "electron_density_of_states_mass_mₑ": 1.2, "effective_density_of_conduction_states_at_300_K_per_cm3": 3.4e+19, "conduction_bottom_at": "zone-boundary point k = (0, 1, 0)", "distance_to_the_next_conduction_band_eV": 0.53, "hole_mass_mₑ": 1.1, "hole_masses_by_direction_mₑ": {"along b": 0.77, "along a": 0.78, "normal to the ab plane": 4.1}, "hole_density_of_states_mass_mₑ": 2.0, "effective_density_of_valence_states_at_300_K_per_cm3": 7e+19, "valence_top_at": "Γ", "distance_to_the_next_valence_band_eV": 0.0}, "ground_state": {"method": "r²SCAN+rVV10", "program": "our DFT code", "energy_above_hull_meV_per_atom": 2, "magnetic_order_without_4f_moments": "none"}, "notes_on_the_results": {"notes": ["Two bands meet at the valence top, to within 5 meV."]}, "run_times": {"this_property": ["Our DFT code, r²SCAN+rVV10 single point with band energies, 6 runs (12 atoms, 24 k-points): from 10 s (bands at 55 k-points) to 41 s (bands at 320 k-points) on 16 vCPUs (Intel Xeon), summing to 2.4 min.", "BoltzTraP2, band interpolation and Boltzmann transport (12 atoms, 9 bands, 646 irreducible k-points): 37 s on 4 vCPUs (AMD EPYC).", "Together these used 41 vCPU-minutes."]}}